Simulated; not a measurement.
{"formula": "Tm2Al3Si2", "space_group": "C2/m", "property": "plasma frequency and Fermi velocity", "method": {"name": "r²SCAN", "program": "Our DFT code and BoltzTraP2 26.3.1", "known_error": "In our tests on 28 metals, its plasma frequencies missed the measured ones by 13% in the median and were mostly too high, most of all in the magnets Fe and FeSn, at 1.7 and 2.6 times the measured."}, "notes": ["BoltzTraP2 interpolated the bands from 432 irreducible k-points. The sums over the Fermi surface are at 300 K, without spin–orbit coupling. The plasma frequency is Drude's, unscreened. All electrons are taken to have one mean free path λ, which isn't calculated. Correlations that make electrons heavier are left out.", "The remaining notes are on the crystal's structure and ground state.", "Tm is calculated as trivalent, with its 4f electrons held in the core, so their moment and levels are left out. Its PAW file is pslibrary's, regenerated with an added f projector that was set by agreement with VASP."], "values": {"plasma_frequency_eV": 4.44, "rms_fermi_velocity_1e5_m_per_s": 7.26, "resistivity_times_mean_free_path_1e-16_ohm_m2": 19.2, "lowest_plasma_frequency_eV": 4.02, "highest_plasma_frequency_eV": 4.78, "resistivity_times_mean_free_path_along_best_axis_1e-16_ohm_m2": 17.2, "resistivity_times_mean_free_path_along_worst_axis_1e-16_ohm_m2": 21.7}, "structure": {"cell": {"a": 10, "b": 3.994, "c": 6.53, "beta": 100.5}, "sites": [["Tm", "4i", 0.3807, 0, 0.6774], ["Al", "2a", 0, 0, 0], ["Al", "4i", 0.306, 0, 0.1321], ["Si", "4i", 0.0934, 0, 0.6396]], "relaxed_in": "r²SCAN", "starting_structure": "a measured one from the Crystallography Open Database"}, "ground_state": {"method": "r²SCAN", "program": "our DFT code", "energy_above_hull_meV_per_atom": 0, "magnetic_order_without_4f_moments": "none"}, "notes_on_the_results": {"notes": ["The plasma frequency is 4.78 eV along [101], 4.48 along b and 4.02 at 24° from c, with a root mean square of 4.44. On their own k-mesh, these sums have 0.26 states per eV and atom at the Fermi level.", "The resistivity times λ is 17.2 × 10⁻¹⁶ Ω m² along [101], 19.3 along b and 21.7 at 24° from [10−1], with a harmonic mean of 19.2."]}, "run_times": {"this_property": ["Our DFT code, r²SCAN single point with band energies, 3 runs (7 atoms, 360 k-points): from 8 s (bands at 164 k-points) to 8 s (bands at 320 k-points) on 16 vCPUs (AMD EPYC), summing to 24 s.", "BoltzTraP2, band interpolation and Boltzmann transport, 2 runs (7 atoms, 5 bands): 6 s (432 irreducible k-points) and 7 s (164 irreducible k-points) on 4 vCPUs (AMD EPYC).", "Together these used 7.3 vCPU-minutes."]}}